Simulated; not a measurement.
{"material": "amorphous SiO₂/largely crystalline HfO₂ with an oxide layer of 75% Zr and 25% Ge", "family": "dipole layers between amorphous silica and largely crystalline hafnia", "design": {"dopant": "Zr", "codopant": "Ge", "share": 25}, "added_cations_1e14_per_cm2": {"Ge": 1.81, "Zr": 5.44}, "method": "Learned potentials made this structure. NEP89 quenched the two films, and PET-MAD relaxed them, and then, with every mass set to 25 u, melted the middle of the stack at 5000 K, held it at 3200 K for 4.5 ps, cooled it to 1400 K in 9 ps and then to 100 K, and relaxed it. r²SCAN at 500 eV (PAW, Γ point, dipole correction) then relaxed it for up to 12 steps, towards 0.12 eV/Å. Atoms tagged 0 stayed where the potentials put them, and those tagged 2 moved as one body. The undoped stacks' and crystalline oxides' values were calculated beforehand in the DFT code, with the same PAW files. A threshold shift is the vacuum step of a blank, which is the same stack with a layer of HfO₂, less this stack's.", "check_against_measurements": "This method missed its check: for six elements, differences between mean shifts were 0.32 V off, where 0.25 was allowed and predicting no change gives 0.44. That supports a large change's direction, and not its size. The other quantities are unchecked. No measured shift was compared for Ge. No measured shift was compared for Zr.", "limits": "There is no silicon channel, gate metal or fixed charge, and the layer was put at the interface by hand. The potentials have no explicit long-range electrostatics. PET-MAD's energies favour large dipoles more than r²SCAN's do, so it probably exaggerates differences between layers. The slab's free faces can set its gap. The melt's height is fixed by an assumed volume for each oxide, which the added thickness mostly repeats.", "note": "This is one small glass. Its step scatters from glass to glass by 0.6 to 1.2 V, depending on the layer, so only the mean of many is a prediction. A state's shares are as the DFT code divides it among the atoms, and another division would give other shares.", "zero_of_the_shifts": "The blank only adds HfO₂ to HfO₂, which should shift nothing, yet its vacuum step lies 0.26 ± 0.05 V from that of the stack with no layer, for an unknown cause. So the zero of these shifts is unsure by about that much, and those from the blank were mostly more negative than the measured ones. This layer's mean shift is negative from the blank and positive from the stack with no layer, so the calculation doesn't show which way it moves a threshold.", "threshold_shift_of_all_cells_V": {"mean": -0.097, "standard_error": 0.07, "cells": 127, "mean_from_the_stack_with_no_layer": 0.168}, "r2SCAN": {"vacuum_step_hafnia_less_silica_eV": -2.138, "slab_gap_eV": 3.909, "highest_filled_state_shares": {"O": 0.95, "Si": 0.04, "Hf": 0.0, "Zr": 0.0, "Ge": 0.0}, "lowest_empty_state_shares": {"O": 0.38, "Si": 0.0, "Hf": 0.27, "Zr": 0.35, "Ge": 0.01}, "threshold_shift_V": 0.193, "largest_force_left_eV_per_angstrom": 0.104, "dopants": {"Ge": {"effective_coordination_number": 4.35, "oxygen_bond_angstrom": 1.819, "share_of_its_oxygens_on_Si": 0.33, "share_of_its_oxygens_on_Hf": 0.44}, "Zr": {"effective_coordination_number": 5.23, "oxygen_bond_angstrom": 2.074, "share_of_its_oxygens_on_Si": 0.33, "share_of_its_oxygens_on_Hf": 0.48}}, "Si_O_Si_bridges": 43, "oxygens_on_one_Si": 11, "O_O_bonds": 0}, "structure_from_the_learned_potentials": {"cell_angstrom": [10.5, 10.5, 29.0], "elements": "O O O O O Si Si O Si Si Si Si O O O O O O Si O O O Si O Si Si O Si Si O O O O O O Si O O O O Si O O O O Si Si Si O O O Si Si Si O O O O O O O Si O O O Si O O Si Si O O Hf Hf O Hf Hf O Hf O O O O O Hf O O O O Hf O O Hf Hf Hf Hf Hf O Hf O O Hf Hf O O O O O O O O Hf O O Hf O Hf O O O O O Hf O O Hf O O O O O Hf O O O O Hf O Hf O O O Hf O O O O O Zr O Zr O Zr O O O Zr O Ge O Zr Zr Ge O O O O O", "tags": "111000101010110100111100010011000101110011101011010100111101110001110000212121122211121111122121111122212111222222222221211111122122211121121222111111111111111111111111", "positions_angstrom": [[7.162, 0.621, 9.524], [1.269, 7.814, 9.649], [1.105, 4.417, 13.983], [3.056, 2.138, 5.201], [9.836, 2.84, 7.494], [6.588, 8.017, 8.451], [9.437, 7.179, 12.114], [6.633, 6.939, 7.247], [2.788, 8.192, 9.287], [5.746, 5.693, 6.759], [7.806, 3.876, 11.989], [9.728, 3.36, 5.94], [9.322, 9.796, 10.301], [5.601, 3.009, 16.312], [7.892, 8.933, 8.296], [2.612, 1.087, 11.431], [4.562, 0.267, 6.369], [6.863, 2.815, 7.434], [6.895, 6.382, 11.102], [4.04, 2.98, 12.639], [7.526, 2.4, 11.401], [6.577, 7.338, 9.873], [1.737, 2.535, 6.035], [1.404, 1.349, 7.111], [3.181, 6.99, 6.614], [0.533, 6.365, 9.901], [0.522, 5.616, 8.443], [4.098, 9.515, 7.235], [9.482, 10.066, 11.881], [4.144, 0.42, 13.65], [2.936, 9.624, 8.387], [5.341, 8.984, 8.124], [10.031, 4.957, 6.065], [0.094, 0.712, 12.052], [1.696, 6.51, 6.213], [1.077, 1.71, 11.214], [3.567, 7.999, 10.71], [3.771, 6.746, 13.33], [3.284, 7.019, 8.249], [5.412, 4.876, 8.12], [3.916, 1.394, 12.329], [0.623, 1.68, 9.62], [7.45, 4.917, 10.756], [1.871, 3.975, 6.804], [0.454, 6.852, 18.027], [6.883, 3.196, 5.839], [0.387, 4.592, 12.432], [6.32, 1.583, 16.128], [3.531, 8.483, 6.112], [9.336, 3.946, 12.372], [0.426, 2.668, 5.079], [4.407, 7.543, 12.025], [5.512, 3.273, 8.234], [0.095, 1.511, 8.067], [9.592, 6.846, 10.5], [10.242, 6.128, 12.996], [1.112, 5.396, 11.062], [6.683, 4.245, 13.132], [6.562, 4.777, 5.71], [5.349, 0.935, 11.569], [8.026, 10.395, 12.468], [8.446, 10.222, 9.044], [9.449, 0.382, 7.969], [4.343, 6.039, 6.034], [8.344, 2.953, 5.232], [6.425, 1.635, 10.535], [5.524, 2.721, 9.732], [7.793, 7.085, 12.25], [0.892, 5.282, 6.905], [4.426, 1.811, 5.992], [4.299, 2.592, 7.415], [5.72, 2.302, 5.144], [7.37, 1.799, 23.491], [0.195, 2.706, 19.824], [2.117, 0.656, 23.91], [0.381, 8.003, 19.848], [3.869, 1.806, 23.49], [5.645, 9.405, 20.241], [3.597, 3.263, 16.376], [2.114, 5.909, 23.918], [0.366, 3.059, 21.912], [9.117, 8.349, 23.86], [7.688, 6.84, 17.996], [9.773, 4.992, 16.386], [3.863, 2.947, 19.796], [5.621, 0.656, 23.914], [4.135, 4.846, 15.068], [1.108, 3.143, 11.885], [2.103, 9.475, 20.23], [7.276, 3.034, 19.794], [8.828, 1.679, 19.759], [0.364, 5.585, 22.103], [3.864, 7.059, 23.488], [3.825, 8.109, 19.724], [9.117, 9.717, 22.381], [9.237, 5.396, 18.326], [7.438, 8.011, 19.789], [5.6, 4.189, 20.283], [2.143, 5.473, 18.552], [3.501, 1.845, 18.047], [9.114, 5.907, 23.921], [0.366, 1.802, 23.491], [5.618, 9.72, 22.385], [7.368, 4.347, 18.232], [5.616, 5.912, 23.917], [2.135, 6.939, 20.03], [2.04, 1.739, 20.068], [2.004, 4.59, 16.61], [7.369, 0.334, 22.093], [5.616, 3.098, 23.865], [9.117, 3.094, 23.873], [2.116, 9.723, 22.382], [2.113, 8.35, 23.854], [0.366, 8.311, 21.901], [7.367, 7.056, 23.49], [0.366, 0.338, 22.095], [9.116, 4.466, 22.398], [7.376, 3.057, 21.912], [5.613, 8.352, 23.86], [4.042, 4.392, 18.216], [3.867, 8.311, 21.902], [2.902, 1.76, 15.386], [5.769, 5.671, 18.049], [2.365, 4.31, 20.244], [9.191, 9.733, 16.549], [9.098, 0.161, 18.356], [9.186, 6.862, 19.967], [7.371, 8.306, 21.904], [3.866, 5.584, 22.105], [6.788, 8.841, 14.78], [3.87, 0.337, 22.098], [5.616, 4.472, 22.395], [2.118, 3.097, 23.865], [5.636, 1.689, 19.746], [9.026, 4.174, 20.237], [5.607, 6.942, 19.598], [0.365, 7.058, 23.487], [5.716, 6.704, 16.353], [5.594, 0.127, 18.514], [9.115, 0.651, 23.911], [0.263, 1.379, 18.21], [7.368, 5.583, 22.104], [2.114, 4.47, 22.394], [3.868, 3.059, 21.908], [7.213, 9.344, 18.212], [0.429, 4.27, 18.654], [9.964, 8.658, 12.538], [3.847, 9.632, 18.403], [7.732, 8.191, 16.282], [9.408, 7.459, 15.625], [4.767, 4.697, 13.198], [3.896, 8.86, 15.202], [3.782, 6.986, 15.567], [5.108, 0.404, 16.429], [9.056, 9.454, 20.125], [1.956, 10.024, 16.383], [6.347, 10.166, 13.42], [6.868, 1.242, 14.693], [0.738, 5.253, 15.464], [3.518, 6.922, 17.828], [0.424, 8.438, 16.446], [2.056, 0.33, 18.545], [3.469, 0.079, 15.419], [5.329, 6.158, 11.64], [7.239, 1.302, 17.504], [0.393, 9.372, 18.351], [1.59, 6.912, 15.511], [5.374, 8.722, 12.389]]}, "structure_after_r2SCAN": {"cell_angstrom": [10.5, 10.5, 29.0], "elements": "O O O O O Si Si O Si Si Si Si O O O O O O Si O O O Si O Si Si O Si Si O O O O O O Si O O O O Si O O O O Si Si Si O O O Si Si Si O O O O O O O Si O O O Si O O Si Si O O Hf Hf O Hf Hf O Hf O O O O O Hf O O O O Hf O O Hf Hf Hf Hf Hf O Hf O O Hf Hf O O O O O O O O Hf O O Hf O Hf O O O O O Hf O O Hf O O O O O Hf O O O O Hf O Hf O O O Hf O O O O O Zr O Zr O Zr O O O Zr O Ge O Zr Zr Ge O O O O O", "tags": "111000101010110100111100010011000101110011101011010100111101110001110000212121122211121111122121111122212111222222222221211111122122211121121222111111111111111111111111", "positions_angstrom": [[7.187, 0.644, 9.516], [1.228, 7.835, 9.607], [1.084, 4.388, 13.884], [3.056, 2.138, 5.201], [9.836, 2.84, 7.494], [6.588, 8.017, 8.451], [9.43, 7.181, 12.142], [6.633, 6.939, 7.247], [2.752, 8.2, 9.251], [5.746, 5.693, 6.759], [7.787, 3.903, 11.978], [9.728, 3.36, 5.94], [9.32, 9.788, 10.302], [5.278, 3.083, 16.065], [7.892, 8.933, 8.296], [2.626, 1.127, 11.29], [4.562, 0.267, 6.369], [6.863, 2.815, 7.434], [6.9, 6.398, 11.099], [4.06, 3.029, 12.52], [7.515, 2.413, 11.422], [6.599, 7.365, 9.882], [1.737, 2.535, 6.035], [1.404, 1.349, 7.111], [3.181, 6.99, 6.614], [0.516, 6.385, 9.884], [0.522, 5.616, 8.443], [4.098, 9.515, 7.235], [9.507, 10.064, 11.874], [4.069, 0.458, 13.506], [2.936, 9.624, 8.387], [5.341, 8.984, 8.124], [10.031, 4.957, 6.065], [0.153, 0.681, 12.048], [1.696, 6.51, 6.213], [1.077, 1.698, 11.163], [3.518, 8.008, 10.665], [3.711, 6.814, 13.216], [3.284, 7.019, 8.249], [5.412, 4.876, 8.12], [3.901, 1.447, 12.209], [0.588, 1.666, 9.606], [7.436, 4.931, 10.734], [1.871, 3.975, 6.804], [0.165, 6.94, 17.771], [6.883, 3.196, 5.839], [0.388, 4.568, 12.355], [6.042, 1.683, 15.922], [3.531, 8.483, 6.112], [9.326, 3.977, 12.315], [0.426, 2.668, 5.079], [4.399, 7.589, 11.94], [5.512, 3.273, 8.234], [0.095, 1.511, 8.067], [9.585, 6.843, 10.53], [10.225, 6.121, 13.042], [1.11, 5.441, 11.06], [6.681, 4.301, 13.125], [6.562, 4.777, 5.71], [5.341, 0.951, 11.485], [8.072, 10.41, 12.489], [8.454, 10.219, 9.037], [9.449, 0.382, 7.969], [4.343, 6.039, 6.034], [8.344, 2.953, 5.232], [6.448, 1.668, 10.502], [5.54, 2.76, 9.738], [7.791, 7.082, 12.269], [0.892, 5.282, 6.905], [4.426, 1.811, 5.992], [4.299, 2.592, 7.415], [5.72, 2.302, 5.144], [7.062, 1.875, 23.223], [-0.108, 2.783, 19.564], [1.809, 0.731, 23.643], [0.091, 8.085, 19.58], [3.562, 1.882, 23.223], [5.352, 9.488, 19.993], [3.259, 3.345, 16.105], [1.806, 5.985, 23.651], [0.059, 3.135, 21.644], [8.809, 8.424, 23.592], [7.394, 6.9, 17.78], [9.51, 5.097, 16.102], [3.545, 3.021, 19.52], [5.314, 0.731, 23.646], [3.911, 4.94, 14.911], [1.086, 3.144, 11.782], [1.794, 9.556, 19.967], [6.974, 3.106, 19.512], [8.527, 1.757, 19.521], [0.057, 5.66, 21.836], [3.557, 7.135, 23.221], [3.53, 8.184, 19.466], [8.81, 9.792, 22.114], [8.952, 5.468, 18.04], [7.158, 8.073, 19.548], [5.309, 4.282, 20.007], [1.845, 5.559, 18.307], [3.142, 1.95, 17.76], [8.807, 5.983, 23.654], [0.059, 1.878, 23.224], [5.311, 9.796, 22.118], [7.077, 4.413, 17.952], [5.309, 5.987, 23.65], [1.838, 7.025, 19.786], [1.734, 1.819, 19.814], [1.724, 4.726, 16.392], [7.062, 0.41, 21.826], [5.309, 3.173, 23.598], [8.81, 3.17, 23.606], [1.808, 9.798, 22.114], [1.806, 8.426, 23.586], [0.058, 8.386, 21.634], [7.06, 7.132, 23.223], [0.058, 0.413, 21.828], [8.809, 4.542, 22.131], [7.069, 3.132, 21.645], [5.306, 8.427, 23.592], [3.742, 4.46, 17.97], [3.56, 8.387, 21.634], [2.654, 1.836, 15.061], [5.464, 5.734, 17.838], [2.054, 4.388, 19.989], [8.887, 9.824, 16.309], [8.807, 0.248, 18.107], [8.908, 6.937, 19.714], [7.064, 8.382, 21.636], [3.558, 5.659, 21.838], [6.413, 8.97, 14.697], [3.563, 0.413, 21.83], [5.309, 4.547, 22.128], [1.811, 3.172, 23.598], [5.303, 1.777, 19.482], [8.711, 4.253, 19.967], [5.325, 7.029, 19.374], [0.058, 7.134, 23.22], [5.465, 6.79, 16.148], [5.314, 0.19, 18.287], [8.808, 0.726, 23.644], [-0.047, 1.468, 17.958], [7.061, 5.659, 21.837], [1.806, 4.545, 22.127], [3.561, 3.135, 21.641], [6.923, 9.409, 17.969], [0.129, 4.35, 18.404], [9.984, 8.655, 12.542], [3.561, 9.722, 18.163], [7.433, 8.23, 16.092], [9.124, 7.564, 15.374], [4.753, 4.742, 13.139], [3.561, 8.933, 15.032], [3.525, 7.063, 15.37], [4.841, 0.494, 16.218], [8.762, 9.531, 19.871], [1.683, 10.168, 16.174], [6.28, 10.264, 13.264], [6.682, 1.36, 14.521], [0.477, 5.393, 15.188], [3.28, 6.99, 17.63], [0.131, 8.564, 16.17], [1.749, 0.408, 18.272], [3.233, 0.166, 15.204], [5.328, 6.188, 11.611], [6.941, 1.409, 17.316], [0.093, 9.462, 18.087], [1.327, 7.034, 15.283], [5.394, 8.763, 12.228]]}, "run_times": ["melt and quench of 2 cells with the learned potential PET-MAD, 64 runs (168 atoms): 2,061 to 4,903 s each on 4 vCPUs (AMD EPYC, Intel Xeon).", "r²SCAN relaxation, 128 runs (168 atoms): 101 to 600 s each on 16 vCPUs (AMD EPYC, Intel Xeon).", "HSE06 single point, 4 runs (168 atoms): 434 to 776 s each on 16 vCPUs (AMD EPYC, Intel Xeon)."]}